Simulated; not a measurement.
{"series": "Knocking atoms off bare TiN(100), then modified (added F: 12 in the cell, or 16.8 per nm²), along the normal", "what_changes": "the kicked atoms", "about": "These values are gathered from the members' own records, and the series may have further members that aren't given here. A pair of members is compared in the methods that have both. The methods disagree on it if two put it in opposite orders, each by more than any stated margin, and it's otherwise too close to tell if one is within that margin. Signs are counted likewise. A percentage is null where the mean size is within the margin. Agreement between methods doesn't show that they're right.", "quantities": [{"quantity": "the least kick that takes it off, in eV", "methods_and_checks": ["Molecular dynamics in r²SCAN in VASP, on few k-points, with each threshold found to within 3%. Where surfaces are compared, each has one site, chosen for its few bonds to the host, and beside a foreign atom if any is. It needn't be the easiest site. A group's atoms all get the same velocity, and the threshold for a recoil of just one of them could be quite different. A sample was searched again in other functionals. Three thresholds in r²SCAN were checked against electron-beam damage. A threshold's largest part is the energy to free an atom, which was checked by 24 elements' cohesive energies, without zero-point or spin–orbit terms. In r²SCAN those are a mean of 0.36 eV (6%) off, and the differences between elements 0.51 eV (25%), of which 94% have the right sign. The three thresholds meet the marks that were set beforehand, and those differences miss theirs, of 20%. Neither check has a surface of this sort, so it's unchecked."], "members": [{"member": "F from atom 42, with 1 bond to Ti", "note": "The modifier has parted the slab's top layers from the rest. Its own record lists doubts.", "r²SCAN": 5.81}, {"member": "TiF from atom 37, with 5 bonds to N", "note": "The modifier has parted the slab's top layers from the rest. Its own record lists doubts.", "r²SCAN": 11.0}]}, {"quantity": "the frozen removal energy, in eV", "methods_and_checks": ["In VASP, on few k-points. The energy to take the kicked atoms far away with every atom frozen, theirs and the slab's, as single points on the r²SCAN structure. The slab and the free atoms are each neutral, and each the lowest that a few starting spins led to. The other methods start from r²SCAN's electronic states, and only rVV10 has long-range dispersion. Nothing relaxes, so it's more than a desorption energy. It can't be measured."], "members": [{"member": "F from atom 42, with 1 bond to Ti", "note": "Its own record lists doubts.", "r²SCAN": 5.58, "r²SCAN+rVV10": 5.65, "PBEsol": 5.72, "RPBE": 5.17}, {"member": "TiF from atom 37, with 5 bonds to N", "note": "Its own record lists doubts.", "r²SCAN": 8.56, "r²SCAN+rVV10": 8.91, "PBEsol": 9.49, "RPBE": 7.69}], "agreement": {"margin": 0.1, "all methods": {"on_each_member's_sign": {"agree": 2, "disagree": 0}, "on_each_pair's_order": {"agree": 1, "disagree": 0}}, "r²SCAN+rVV10 against r²SCAN": {"on_each_member's_sign": {"agree": 2, "disagree": 0}, "on_each_pair's_order": {"agree": 1, "disagree": 0}, "mean_difference": 0.21, "mean_absolute_difference_as_percent_of_the_mean_size": 3.0, "mean_absolute_difference_in_changes_between_members_as_percent_of_their_mean_size": 9.4}, "PBEsol against r²SCAN": {"on_each_member's_sign": {"agree": 2, "disagree": 0}, "on_each_pair's_order": {"agree": 1, "disagree": 0}, "mean_difference": 0.535, "mean_absolute_difference_as_percent_of_the_mean_size": 7.6, "mean_absolute_difference_in_changes_between_members_as_percent_of_their_mean_size": 26.5}, "RPBE against r²SCAN": {"on_each_member's_sign": {"agree": 2, "disagree": 0}, "on_each_pair's_order": {"agree": 1, "disagree": 0}, "mean_difference": -0.64, "mean_absolute_difference_as_percent_of_the_mean_size": 9.1, "mean_absolute_difference_in_changes_between_members_as_percent_of_their_mean_size": 15.4}}}]}